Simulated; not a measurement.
{"formula": "Pr2Nb2O7Cl2", "space_group": "C2/m", "property": "refractive index and optical absorption", "method": {"name": "r²SCAN by independent particles, moved to HSE06's gap, without excitons, local fields, phonons or spin–orbit coupling", "program": "our DFT code", "known_error": "We have no test with 4f electrons held in the core, and in our tests on 54 other crystals with direct gaps over 1.2 eV, it missed the refractive index measured below the gap by 3% on average."}, "notes": ["The 4f electrons of Pr are held in the core, so every transition from or to them is missing, and the real crystal can absorb light below these onsets.", "The onsets share the error of HSE06's gap. In our tests on 35 oxides of early transition metals to which it gave over 4 eV, HSE06's gap was always wider than the measured one, mostly an edge of absorption, by 1.0 eV on average.", "The remaining notes are on the crystal's structure and ground state.", "Pr is calculated as trivalent, with its 4f electrons held in the core, so their moment and levels are left out. Its PAW file is pslibrary's, regenerated with an added f projector that was set by agreement with VASP.", "Pr's filled 4f level can really lie above the anions' bands, and narrow the gap greatly.", "The gap in r²SCAN is usually too narrow, unless a real 4f level lies inside it."], "values": {"refractive_index_at_long_wavelengths": 2.14, "electronic_permittivity": 4.59, "refractive_index_at_589_nm": 2.2, "refractive_index_at_589_nm_by_polarisation": {"nearly perpendicular to the ab plane": 2.17, "at 8° from a": 2.2, "along b": 2.23}, "birefringence_at_long_wavelengths": 0.047, "birefringence_at_589_nm": 0.061, "abbe_number": 27, "onset_of_direct_absorption_at_1_per_μm_eV": 4.14, "onset_above_band_gap_eV": 0.14, "onset_of_direct_absorption_at_10_per_μm_eV": 4.85, "direct_absorption_at_589_nm_per_μm": 0, "efficiency_of_an_ideal_solar_cell_0.5_μm_thick_by_direct_absorption_percent": 0.0}, "structure": {"cell": {"a": 15.377, "b": 3.937, "c": 6.986, "beta": 113.48}, "sites": [["Pr", "4i", 0.31, 0, 0.3353], ["Nb", "4i", 0.0336, 0, 0.2939], ["O", "2a", 0, 0, 0], ["O", "4i", 0.0802, 0, 0.6551], ["O", "4i", 0.173, 0, 0.43], ["O", "4i", 0.4563, 0, 0.6644], ["Cl", "4i", 0.3223, 0, 0.9319]], "relaxed_in": "r²SCAN", "starting_structure": "a calculated one from the Open Quantum Materials Database"}, "ground_state": {"method": "r²SCAN", "program": "our DFT code", "energy_above_hull_meV_per_atom": 0, "magnetic_order_without_4f_moments": "none"}, "notes_on_the_results": {"notes": ["Every transition is moved up by 0.92 eV, which makes the least direct gap 4.04 eV, as in HSE06. The band gap in HSE06 is 4.01 eV, and without phonons nothing is absorbed between the two.", "The transition across r²SCAN's least direct gap, at Γ, is weak: its Kane energy 2|p|²/m is 0.10 eV, as a mean over polarisations. The first transition at that point whose mean Kane energy is 1 eV or more lies 1.37 eV higher.", "Some polarisation reaches 1 per μm at 4.04 eV, and at 4.58 eV all of them do, a spread of 0.53 eV. The first polarisation lies along b and the last at 8° from a, 90° apart.", "Up to 11 eV, the mean ε₂, smoothed by 0.1 eV, has peaks of 5.3 at 5.8 eV and 8.1 at 9.2 eV."]}, "run_times": {"this_property": ["Our DFT code, HSE06 single point with band energies (13 atoms, 36 k-points, bands at 4 k-points): 38 s on 16 vCPUs (AMD EPYC).", "Our DFT code, r²SCAN single point with independent-particle optics (13 atoms, 80 k-points, 114 bands, k·p interpolation between the k-points): 32 s on 4 vCPUs (AMD EPYC).", "Our DFT code, r²SCAN single point with independent-particle optics (13 atoms, 80 k-points, 1 k-point for the optics, 42 empty bands): 11 s on 4 vCPUs (AMD EPYC).", "Together these used 13 vCPU-minutes."]}}